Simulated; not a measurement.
{"formula": "NiTa2O6", "space_group": "P4_2/mnm", "property": "the paramagnet's gap, local moment and mass enhancement, from its frontier d bands alone", "method": {"name": "DMFT on the frontier bands, starting from the crystal as relaxed in r²SCAN+U (U = 2.4 eV on Ni)", "program": "w2dynamics 1.1.5; Quantum ESPRESSO 7.5; our DFT code; TRIQS 4.0.2", "settings": {"bands": "r2scan", "kelvin": 600}, "run_in": "r²SCAN+DMFT on the frontier bands at 600 K", "by_quantity": ["band gap: r²SCAN+DMFT on the frontier bands at 600 K, paramagnetic"], "in_general": "Dynamical mean-field theory, by quantum Monte Carlo without magnetic order, on only the r²SCAN d bands at the Fermi level, which must stand apart. U and J come from the constrained RPA, raised by 15% (PBEsol's by 30%) where only some d orbitals count. Only density–density terms are kept. Correlations between atoms, spin–orbit coupling and other bands, which may narrow a gap, are left out. Quantum ESPRESSO gives the bands, our DFT code U and J, w2dynamics the impurity's solution, and TRIQS the lattice sums. Our own scripts choose the bands, run the loop, fit the self-energy, and derive gaps, masses and γ.", "caveats": ["The gap is found from a self-energy that is continued from imaginary frequencies, so gaps that differ by under about 0.4 eV may differ only by noise.", "Whether and by how much the calculated U and J are raised was chosen here to suit measured gaps and heat capacities, perhaps including this crystal's."]}, "caution": "Some of these results are doubtful; see the notes after them.", "values": {"paramagnet's_state_by_DMFT_on_the_frontier_bands_(insulator_semimetal_bad_metal_damped_metal_or_Fermi_liquid)": "insulator", "paramagnet's_gap_by_DMFT_on_the_frontier_bands_in_eV": 4.0, "gap_clear_of_the_other_bands_in_DMFT_on_the_frontier_bands": false, "mass_enhancement_by_DMFT_on_the_frontier_bands": null, "electronic_heat_capacity_coefficient_γ_by_DMFT_on_the_frontier_bands_per_formula_unit_in_mJ/(mol_K²)": null, "paramagnet's_lasting_local_moment_along_one_axis_by_DMFT_on_the_frontier_bands_in_μB": 2.0, "instantaneous_local_moment_along_one_axis_by_DMFT_on_the_frontier_bands_in_μB": 2.0}, "structure": {"cell": {"a": 4.73, "c": 9.114}, "sites": [["Ni", "2a", 0, 0, 0], ["Ta", "4e", 0, 0, 0.3314], ["O", "4f", 0.31, 0.31, 0], ["O", "8j", 0.2971, 0.2971, 0.3255]], "relaxed_in": "r²SCAN+U (U = 2.4 eV on Ni)", "starting_structure": "a measured one from the Crystallography Open Database"}, "notes_on_the_results": {"notes": ["DMFT of the paramagnet at 600 K, by w2dynamics and TRIQS on Ni's eg bands alone, which in Quantum ESPRESSO's r²SCAN (with PBEsol's pseudopotentials) without spin are 0.87 eV wide and hold 2 electrons in two orbitals on each Ni. The constrained RPA, by our DFT code, gives 3.3 and 0.51 eV, which are raised by 15% to U = 3.8 and J = 0.59 eV, since it screens too much. That raise was chosen to suit known oxides, and near a Mott transition it decides whether there is a gap. Our DFT code gives the width as 0.85 eV, but the results rest on Quantum ESPRESSO's.", "The paramagnet is an insulator, with a gap of 4.0 eV, where the bands have none. That counts these bands alone. In r²SCAN the nearest others lie 1.1 eV below the Fermi level and 1.9 eV above it, so some may fall within the gap and narrow it.", "The number of electrons on each Ni fluctuates by ±0.05. Electrons in each orbital, lowest level first: 1.00; 1.00. The bands have 1.05 and 0.95. One of the orbitals exchanges electrons with the neighbours too seldom to be sampled, and takes the free ion's self-energy (Hubbard-I).", "Its moment is 2.00 μB at any instant, as a root mean square along one axis, and 2.00 μB of that lasts rather than being screened. The states peak at roughly −2.1 and +2.3 eV from the middle of the gap. The gap is found from a self-energy that is continued from imaginary frequencies, so gaps that differ by under about 0.4 eV may differ only by noise."], "on_the_method": {"caveats": ["The paramagnet is an insulator, with a gap of 4.0 eV, where the bands have none. That counts these bands alone."]}}, "run_times": {"this_calculation": ["Quantum ESPRESSO, r²SCAN ground state and orbital-projected bands (18 atoms): 7.7 min on 16 vCPUs (AMD EPYC)."]}}